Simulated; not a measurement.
{"formula": "HfTiF6", "space_group": "R-3m", "property": "quasiparticle band gap", "method": {"name": "G₀W₀ from r²SCAN, without phonons or spin–orbit coupling, but for the values that name the coupling", "program": "VASP 6.6.1", "known_error": "In our tests on 16 magnetic insulators of 3d metals, G₀W₀ from r²SCAN missed the measured gap, mostly an optical one, by 0.35 eV on average and by 1.1 at worst, and was usually too narrow. Our tests of G₀W₀ on magnets broadened the response by 0.4 eV, and not by 0.1 as here, and didn't use VASP's spectral method."}, "notes": ["The d orbitals of Ti are filled as in the ground state, but neither r²SCAN nor G₀W₀ has a U.", "Whether the gap is direct is judged in the zone of the magnetic cell, which is twice as large as the crystal's primitive cell and folds its bands.", "Excitations within a partly filled d shell can absorb light far below this gap.", "VASP gives the quasiparticle levels, in the ground state's magnetic order, and our own scripts extrapolate them in k-points and basis and interpolate them between k-points.", "The remaining notes are on the crystal's structure and ground state.", "r²SCAN+U can choose the wrong magnetic order, or give one to a crystal that really has none.", "With a U, an order of the d orbitals can distort a crystal far more than it really does."], "caution": "Some of these results are doubtful; see the notes after them.", "values": {"band_gap_eV": 2.89, "gap_type": "indirect, but nearly direct", "least_direct_gap_eV": 2.95, "numerical_error_eV": 0.19, "band_gap_with_spin_orbit_eV": 2.88, "band_gap_in_r²SCAN_eV": 0.85, "quasiparticle_weight_at_valence_top": 0.55, "quasiparticle_weight_at_conduction_bottom": 0.81}, "structure": {"cell": {"a": 5.86, "c": 14.165}, "sites": [["Hf", "3a", 0, 0, 0], ["Ti", "3b", 0, 0, 0.5], ["F", "18h", 0.1611, 0.8389, 0.0815]], "relaxed_in": "r²SCAN+U (U = 1.4 eV on Ti)", "starting_structure": "a calculated one from the Materials Cloud three-dimensional crystals database, as copied in the data set Massive Atomic Diversity"}, "ground_state": {"method": "r²SCAN+U", "program": "our DFT code", "energy_above_hull_meV_per_atom": 33, "band_gap_eV": 1.89, "band_gap_with_spin_orbit_eV": 1.88, "magnetic_order": "antiferromagnetic"}, "notes_on_the_results": {"notes": ["Other k-points, in another valley or along a flat band, lie so near an edge in energy that whether the gap is direct is too close to tell.", "By their charge within the atoms' spheres, the states at the top are 79% Ti d, and those at the bottom 9% F s. At the bottom, most of the charge lies between the spheres. An empty d level lies within the error of the bottom, so which kind of state is lowest is too close to tell. In these runs r²SCAN's own gap is 0.85 eV, and these two states lie 1.49 eV apart in it. The electrons' permittivity ε∞, in the RPA on r²SCAN's orbitals, is 2.5 on the finest mesh. The quasiparticles' weights Z are 0.55 at the top and 0.81 at the bottom.", "Convergence: meshes of 3 and 8 k-points, with the screening and the empty bands cut off at 100 eV, put the two edge states 2.51 eV apart. Extrapolating the mesh changes that by −0.02 eV, and extrapolating the basis by +0.40 eV. These steps are numerical, and only their sum is G₀W₀'s gap. The basis's effect was found on a coarse mesh, in the chemical cell with parallel spins, with cutoffs of up to 380 eV, and carried to these states by a fit on their orbitals. The gap's numerical error is about ±0.19 eV, mostly from the basis.", "With spin–orbit coupling and the spins along c, the gap is 2.88 eV. The shifts are those of like states in self-consistent r²SCAN+U, at the edges' k-points and others near them in energy. That run has a U of 4 eV, starts from the collinear filling of the d orbitals, and tries no other.", "With a weight Z as low as 0.55 the one-step correction is unreliable, which the numerical error doesn't cover.", "The main G₀W₀ runs broaden the response by 0.1 eV, on 512 frequencies, and find the self-energy by VASP's spectral method, with their GW step on an unpatched build. Those for the basis's effect, of which only the differences are used, broaden it by 0.4 eV, on 128, without that method. The numerical error has no term for either broadening, which can leave the gap too wide where the starting gap is narrow.", "The numerical error leaves out that of the integral over frequency in the basis's runs, which is least accurate for empty d levels.", "The remaining notes are on the crystal's structure and ground state.", "The crystal's structure is within 0.1 Å of space group Fm-3m.", "The crystal's relaxation began in space group Fm-3m with 8 atoms in the primitive cell, and didn't keep that symmetry."]}, "run_times": {"this_property": ["Our DFT code, r²SCAN+U single point with band energies (16 atoms, 200 k-points, bands at 1 k-point, spin-polarised): 19 s on 16 vCPUs (AMD EPYC)."]}}